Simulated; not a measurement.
{"what": "Modifying a surface, as before an etch: O replaced by 2 Cl, on bare monoclinic ZrO₂(-111)", "coverage": "9 exchanges in the cell, which is 6.8 per nm², or 3 for each (1×1) cell of the unreconstructed face", "series": "The coverage changes, through 1, 2, 4, 7 and 9 in the cell.", "method": "Plane-wave PAW DFT in our DFT code, with a smooth cutoff centred on 570 eV, a Γ-centred 2×2 mesh, a dipole correction, and Gaussian smearing of 0.02 eV, extrapolated to zero. Slabs and gases were relaxed in r²SCAN+rVV10. RPBE, rev-vdW-DF2 and HSE06 are single points on the r²SCAN+rVV10 structures and lattice, and of those only rev-vdW-DF2 has dispersion. The cell keeps the untreated lattice, so a modified layer can be strained. Energies have no zero-point, thermal or spin–orbit terms, and none is a barrier. Each slab's energy had a search for lower electronic states, spin-polarised ones included (a lighter one in HSE06). Each gas is the lowest of a few shapes, in each functional's own lowest spin, which needn't be the measured ground state.", "starting_surface": "Zr₃₆O₇₂, over 133.1 Å². The slab was cut from the bulk crystal, with 3 trilayers, of which the lowest is held. Its back is bare and relaxed.", "search": "Basin hopping with short anneals, on the learned potentials PET-MAD-XS and PET-MAD-S (1.6), which have no spin, tried 29,757 structures, with the added atoms on the surface, in its bonds and beneath it. From the lowest, 400 more were tried on another learned potential. The lowest structures on like materials and with other added elements were also tried here, first on a learned potential. The surface's own atoms could move, but none was added or lost beyond the exchange, which fixes only the net composition. A structure didn't count if a molecule had come off, if two like added atoms had bonded, if one lay among the held atoms, or if it stood over 6 Å above the starting top. DFT calculated 20 of them and relaxed 16, with PET-MAD-S choosing the optimiser's steps. The lowest in this cell needn't be the real surface's form, nor one that it can reach.", "known_errors": "This surface's values haven't been checked against measurements. On elemental metals, r²SCAN+rVV10 overbound 14 measured adatoms by a mean 12% of their bonds (0.41 eV), and RPBE erred by 5%. Against nine measured enthalpies of reactions among main-group gases, the bare electronic energies were off by a mean 2% (0.16 eV) in r²SCAN+rVV10, 8% in RPBE, 5% in rev-vdW-DF2 and 2% in HSE06. Against four of tungsten's fluorides, which also lack spin–orbit coupling, r²SCAN+rVV10 overbound by a mean 7% (0.9 eV). Removal energies haven't been checked against measurements, and aren't etch rates. They can jump by several eV between coverages, with how well the hole heals. Of about 1,600 whose remaining atoms another calculation also reached, a fifth were over 10% lower with the rest in its lowest known form. RPBE's removal energies can be far below the others'. In one test each on Si, TiN and HfO₂, relaxing the slabs in RPBE at its own volume raised them by 1, 5 and 19% (up to 0.65 eV), which closed under a fifth of that difference. A second search, twice as hard and from another seed, ended over 0.05 eV a cell above or below the first in 3 of 78 plain overlayers, and in 33 of 76 rebuilt layers. Those 33 differed by a median 3% of the mean reaction energy (0.04 eV), and four by over 10%. On the same structures and one k-point, VASP differed from our DFT code by a mean 0.7% in both 173 reaction energies (0.01 eV) and 100 removal energies (0.03 eV). Lower structures can still have been missed. A rebuilt layer's shift of levels depends on the structure that its search ended in, which all the methods share. In 76 such layers a second search moved it by a mean 22% (0.24 eV) in r²SCAN+rVV10, and by up to 2 eV, with a change of sign. It moved 78 plain overlayers' shifts by a mean 4%, and seven of those by 0.05 to 0.5 eV.", "lowest_structure_in_r²SCAN+rVV10": "Back bonds broken in the cell, besides those of the atoms that were exchanged: 3. Added atoms that lie beneath a neighbour: 5. Atoms other than H, N, O, S and halogens that lie over 1.2 Å from the starting places that they best match: 2 Zr (up to 5.8 Å; 2 lifted by over 1.5 Å, and at most 4.1).", "reaction_energies_eV (negative is downhill)": [{"reaction": "O(surface) + 2 HCl(g) → 2 Cl(surface) + H₂O(g)", "mean_from_the_starting_surface": {"r²SCAN+rVV10": -0.88, "RPBE": -0.31, "rev-vdW-DF2": -0.74, "HSE06": -0.66}, "methods_on_its_sign": "they agree", "mean_from_7_to_9_in_the_cell": {"r²SCAN+rVV10": 0.12, "RPBE": 0.28, "rev-vdW-DF2": 0.15, "HSE06": 0.25}}, {"reaction": "O(surface) + Cl₂(g) → 2 Cl(surface) + 1/2 O₂(g)", "mean_from_the_starting_surface": {"r²SCAN+rVV10": -0.31, "RPBE": 0.24, "rev-vdW-DF2": -0.03, "HSE06": 0.0}, "methods_on_its_sign": "they disagree"}], "taking_off_an_atom": {"about": "The energy to take one atom of the surface into the gas, alone or with ligands from within 5 Å. PET-MAD-S ranked up to 12 unlike atoms that have enough within that reach, mostly with only their own and the nearest others, and DFT relaxed what the easiest of those left behind. That had no further search, so each value is an upper bound on its reaction's energy in this cell. A lone atom was taken from a modified site. Bonds and moves are net changes, since a like atom can drop into the hole. Only these products were tried.", "from_this_surface": [{"leaves_as": "ZrCl₄(g)", "its_unpaired_electrons_in_r²SCAN+rVV10": 0, "energy_eV": {"r²SCAN+rVV10": 1.13, "RPBE": -0.34, "rev-vdW-DF2": 0.9, "HSE06": 0.37}, "methods_on_the_sign": "they disagree, though the two with dispersion agree", "bonds_cut": {"Zr–Cl": 4}, "net_bonds_gained_by_the_rest": {"Zr–O": 1, "Zr–Cl": 1}, "its_ligands": "It had 4 of its 4 ligands, but by the net change it left 1 of those behind, and took 1 from other atoms.", "atoms_tried": 3, "largest_move_of_the_rest_Å": 2.06}]}, "the_modified_layer": {"about": "All in r²SCAN+rVV10, as means over each group. For the surface's own atoms, two numbers are the values before and after the modification. Bonds are judged by distance. A back bond joins two of the starting surface's atoms, other than H and terminal groups, and counts as broken once it's 25% longer or another atom has gone into it. ICOHP (more negative for a stronger covalent bond, and not a bond energy) and the bond order ICOBI come from our DFT code's own, still provisional projection, and compare only between bonds of the same elements. Bader's charges are left out where their basins are in doubt. Löwdin's depend on the projection, and show only trends.", "added_atoms": [{"atoms": "8 Cl, bonded to 2 Zr", "height_over_those_Å": 1.37, "Bader_charge_e": -0.66, "Löwdin_charge_e": -0.28, "Cl–Zr": {"length_Å": 2.593, "range_Å": [2.47, 2.71], "ICOHP_eV": -3.15, "ICOBI": 0.5}}, {"atoms": "5 Cl, bonded to 1 Zr", "height_over_those_Å": 1.35, "Bader_charge_e": -0.57, "Löwdin_charge_e": -0.25, "Cl–Zr": {"length_Å": 2.34, "range_Å": [2.32, 2.41], "ICOHP_eV": -5.47, "ICOBI": 1.07}}, {"atoms": "4 Cl, bonded to 2 Zr, with at least one of those over 0.6 Å above it", "height_over_those_Å": -0.13, "Bader_charge_e": -0.68, "Löwdin_charge_e": -0.32, "Cl–Zr": {"length_Å": 2.635, "range_Å": [2.45, 2.85], "ICOHP_eV": -2.88, "ICOBI": 0.45}}, {"atoms": "1 Cl, bonded to 1 Zr, with at least one of those over 0.6 Å above it", "height_over_those_Å": -1.11, "Bader_charge_e": -0.64, "Löwdin_charge_e": -0.29, "Cl–Zr": {"length_Å": 2.414, "ICOHP_eV": -4.44, "ICOBI": 0.79}}], "lowest_and_highest_added_atom_over_the_starting_top_Å": [-2.05, 5.08], "mean_distance_to_the_nearest_like_added_atom_Å": {"Cl": 3.32}, "the_surface's_atoms": [{"atoms": "2 Zr, bonded to 1 Cl of the added atoms", "rise_Å": -0.03, "Bader_charge_e": [2.67, 2.64], "change_of_Löwdin_charge_e": -0.04, "back_bonds_an_atom": {"before": 6.5, "kept": 5.5, "lost_in_the_exchange": 1.0}, "kept_back_bonds": {"to": "O", "length_Å": [2.145, 2.121], "ICOHP_eV": [-4.13, -4.38], "ICOBI": [0.533, 0.573]}}, {"atoms": "8 Zr, bonded to 2 Cl of the added atoms", "rise_Å": -0.04, "Bader_charge_e": [2.65, 2.61], "change_of_Löwdin_charge_e": -0.13, "back_bonds_an_atom": {"before": 6.4, "kept": 4.8, "lost_in_the_exchange": 1.6}, "kept_back_bonds": {"to": "O", "length_Å": [2.18, 2.123], "ICOHP_eV": [-3.87, -4.3], "ICOBI": [0.513, 0.566]}}, {"atoms": "2 lifted Zr, bonded to 6 Cl of the added atoms", "rise_Å": 4.08, "Bader_charge_e": [2.65, 2.41], "change_of_Löwdin_charge_e": -0.44, "back_bonds_an_atom": {"before": 6.0, "kept": 0.0, "broken": 1.5, "lost_in_the_exchange": 4.5}}], "broken_back_bonds_in_the_cell": 3}, "levels_eV": {"about": "The edges are the highest filled and lowest empty levels on the mesh, from the vacuum over the top face. The whole slab's are often states of its untreated back. They are a thin slab's, which may be surface states, and aren't the bulk's ionisation energy or electron affinity.", "edges": {"r²SCAN+rVV10": {"before": {"whole_slab": [-6.85, -2.73]}, "after": {"whole_slab": [-7.99, -4.54]}}, "HSE06": {"before": {"whole_slab": [-7.54, -2.34]}, "after": {"whole_slab": [-8.6, -4.21]}}}, "rise_of_the_vacuum_level_over_the_held_atoms'_potential": {"r²SCAN+rVV10": 1.54, "RPBE": 1.56, "rev-vdW-DF2": 1.39, "HSE06": 1.6}}, "other_structures": {"others_that_r²SCAN+rVV10_relaxed_to_within_0.01_to_0.2_eV_a_cell": 5, "some_with_other_sites_or_bonds (which needn't be the next lowest)": [{"r²SCAN+rVV10_energy_above_this_one_eV_a_cell": 0.05, "added_atoms": "7 Cl bonded to 1 Zr; 6 Cl bonded to 2 Zr; 4 Cl bonded to 2 Zr, with at least one of those over 0.6 Å above it; 1 Cl bonded to 3 Zr, with at least one of those over 0.6 Å above it. Broken bonds of the surface's own: 3."}]}, "structure": {"about": "Relaxed in r²SCAN+rVV10, in Cartesian Å, and without its 44 deepest atoms.", "cell": [[11.97, 0.0, 0.0], [-4.981, 11.115, 0.0], [0.0, 0.0, 28.0]], "added": ["Cl -1.84 5.93 15.89", "Cl -1.90 9.69 15.56", "Cl 7.42 3.91 14.78", "Cl 7.33 7.53 14.63", "Cl 6.95 10.99 14.26", "Cl -1.40 4.28 12.87", "Cl -1.79 7.55 12.72", "Cl -2.12 11.06 12.28", "Cl 7.29 5.59 11.81", "Cl 6.07 2.54 11.68", "Cl 7.31 8.80 11.55", "Cl 1.08 10.24 11.43", "Cl 0.75 2.70 11.41", "Cl 9.36 1.83 11.18", "Cl 3.80 5.30 11.08", "Cl 4.00 9.03 10.94", "Cl 11.74 0.14 9.63", "Cl 5.96 6.98 8.75"], "others": ["Zr 8.85 5.56 13.98", "Zr -3.31 9.50 13.74", "O -2.25 5.47 10.21", "O 3.35 1.75 10.19", "O -1.64 9.08 10.02", "Zr -1.21 3.71 10.01", "O 0.15 5.26 9.87", "Zr -0.64 11.01 9.84", "O 0.93 7.64 9.83", "Zr -1.05 7.08 9.67", "Zr 4.59 3.25 9.60", "Zr 7.50 1.98 9.45", "Zr -3.53 9.36 9.41", "Zr 2.00 5.89 9.39", "Zr 7.91 5.40 9.30", "Zr 2.30 9.22 9.25", "O 6.50 3.96 9.21", "O 5.58 1.40 9.18", "Zr 1.59 1.88 9.18", "O -3.16 7.42 8.89", "O 7.94 0.11 8.87", "O 2.56 3.84 8.87", "O 8.98 3.53 8.79", "O -2.51 11.07 8.69", "O 3.09 7.40 8.58", "O -0.18 2.88 8.47", "O 0.40 9.97 8.42", "O -1.04 6.71 7.68", "O 4.52 3.02 7.56", "O 5.10 10.22 7.54", "O -4.00 9.36 7.33", "O 1.64 5.68 7.28", "O 7.35 2.04 7.24", "O 8.07 5.56 7.17", "O 1.80 1.92 7.08", "O 2.46 9.34 7.04", "Zr 8.53 0.13 6.83", "Zr -2.83 7.54 6.75", "Zr 2.84 3.90 6.72", "O 4.12 5.49 6.64", "O 9.80 1.76 6.62", "O -1.59 9.14 6.57", "Zr 8.62 3.56 6.51", "Zr 2.98 7.35 6.49", "Zr -2.70 10.97 6.48", "Zr 0.41 9.73 6.33", "Zr -0.27 2.33 6.32", "O 4.24 0.47 6.31", "O -1.38 4.20 6.29", "Zr 6.04 6.00 6.23", "Zr 6.15 9.51 6.10", "Zr 5.56 2.06 6.07", "O 4.92 7.84 6.07", "Zr -0.09 5.79 6.05", "O 0.27 0.33 5.76"]}, "run_times": ["r²SCAN+rVV10 relaxation of the starting surface in our DFT code, with other functionals' single points (108 atoms): 527 s on 16 vCPUs (AMD EPYC).", "r²SCAN+rVV10 relaxations of a gas in our DFT code, with other functionals' single points, 5 runs (2 to 5 atoms): 93 to 800 s each on 8 vCPUs (AMD EPYC).", "relaxations with the treatment undone, on the learned potential PET-MAD-S (1.6): 149 s on 16 vCPUs (AMD EPYC).", "HSE06 single points in our DFT code, from r²SCAN+rVV10's states, 2 runs (108 to 117 atoms): 49 to 78 s each on one H200.", "basin hopping on the learned potentials PET-MAD-XS and PET-MAD-S (1.6), 2 runs (117 atoms): 3,082 to 5,338 s each on 16 vCPUs (AMD EPYC).", "random changes to structures, with no calculation, 2 runs: 9 s each on 4 vCPUs (AMD EPYC).", "relaxations with a learned potential, and not DFT, 6 runs (117 atoms): 1 to 32 s each on one shared H100.", "r²SCAN+rVV10 relaxations of a coverage's candidates in our DFT code, with other functionals' single points (117 atoms): 2,760 s on 16 vCPUs (AMD EPYC).", "r²SCAN+rVV10 relaxations of the surfaces that products leave behind, in our DFT code, with other functionals' single points (112 atoms): 1,092 s on 16 vCPUs (Intel Xeon)."]}